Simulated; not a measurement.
{"formula": "Ba2ScZn3Sn4", "space_group": "P-4m2", "property": "optical response and colour of a metal", "method": {"name": "r²SCAN", "program": "dft", "known_error": "In our tests on 21 metals, its reflectance near 633 nm missed the measured one by 4 percentage points in the median, but by 19 to 28 in copper, TiN and AuAl₂, and in an earlier test by 38 in VN."}, "notes": ["The spectrum is that of independent particles, without local fields or spin–orbit coupling. The free electrons' damping isn't calculated, but taken as 0.1 eV. The transitions between bands are smeared by 0.1 eV, and their lifetimes, which would smooth peaks and dips, are left out.", "A reflectance is a flat surface's at normal incidence, and the colour is that of its mirror reflection in daylight. They and ε are means over polarisations. The film is free-standing and has that mean ε, and the sunlight is AM1.5G. The sphere is far smaller than the wavelength, and a value for a range is a mean over photon energy. The dip is the lowest clear local minimum from 390 to 750 nm, and its place is only rough.", "The lowest plasmon is taken as the first energy at which ε₁ rises through zero with an ε₂ under 2, or under 5 if that zero is sharp. The strongest peak of energy loss can lie far higher. Over 8 eV ε₁ often grazes zero, so the plasmon can be many eV wide, and another zero could have counted. Its energy hasn't been tested against measurement."], "values": {"unscreened_plasma_energy_of_free_electrons_eV": 3.8, "least_unscreened_plasma_energy_over_polarisations_eV": 1.26, "polarisation_of_plasmon_and_onset": "across c", "lowest_plasmon_eV": 11.38, "interband_onset_eV": null, "reflectance_percent": {"450 nm": 49, "550 nm": 52, "633 nm": 51, "650 nm": 51}, "permittivity_at_633_nm": {"ε1": 4.1, "ε2": 20}, "dip_in_reflectance": {"wavelength_nm": 460, "reflectance_percent": 48}, "interband_ε2": {"0.5 eV": 41, "0.75 eV": 18, "1 eV": 13, "1.25 eV": 17, "1.5 eV": 20, "2 eV": 20, "3 eV": 17, "5 eV": 5.4}, "colour_CIELAB": {"L*": 77, "a*": 0, "b*": 2, "C*": 2}, "sunlight_absorbed_by_an_opaque_piece_percent": 46, "daylight_through_a_10_nm_film_percent": 23, "width_of_hyperbolic_range_eV": 0.36, "absorption_of_a_small_sphere_in_water_um2_per_um3": {"400 to 700 nm": 14, "700 to 1350 nm": 6.3}, "mean_interband_ε2_from_800_to_2500_nm": 19}, "structure": {"cell": {"a": 4.811, "c": 11.621}, "sites": [["Ba", "2g", 0, 0.5, 0.2633], ["Sc", "1a", 0, 0, 0], ["Zn", "1b", 0.5, 0.5, 0], ["Zn", "2g", 0, 0.5, 0.6249], ["Sn", "1c", 0.5, 0.5, 0.5], ["Sn", "1d", 0, 0, 0.5], ["Sn", "2g", 0, 0.5, 0.8615]], "relaxed_in": "r²SCAN", "starting_structure": "a calculated one from the Alexandria database"}, "ground_state": {"method": "r²SCAN", "program": "dft", "energy_above_hull_meV_per_atom": 37, "magnetic_order": "none"}, "notes_on_the_results": {"notes": ["The free electrons' plasma energy is 3.80 eV (4.6 across c and 1.3 along c). The plasmon is given for light polarised across c, where the crystal conducts best. That polarisation's ε₁ first rises through zero at 1.29 eV, but with an ε₂ of 14 that is too damped to count as a plasmon. The lowest zero that is sharp, or has little loss, is the plasmon at 11.38 eV.", "Up to 8 eV, the mean ε₂ of the transitions between bands has a local peak of 22 at 1.7 eV. For light polarised across c, the ε₂ of the transitions between bands is already over 1 at 0.3 eV, the lowest energy that is looked at, so no onset is given. A clear window, in which it stays under 1 just above the plasmon, is looked for only where the plasmon lies under 5 eV.", "At 633 nm, depending on the polarisation, it reflects 48% across c and 56% along c, a contrast of 8 points.", "The absorption of a small sphere of it in water has no strong, clear peak between 0.5 and 5 eV, but rises to 99 μm² per μm³ by 5 eV. The sphere's plasmon needs ε₁ near −3.5 and a small ε₂.", "From 0.59 eV to 0.95 eV the crystal is hyperbolic: ε₁ is negative for one polarisation and positive for another, and in both larger in size than ε₂. The loss matters least at 0.80 eV, where ε is −31 + 23i across c and 22 + 9.1i along c. Its lower end is set by the negative ε₁, and just beyond it ε is −55 + 55i across c. Its upper end is set by the negative ε₁, and just beyond it ε is −14 + 15i across c."]}, "run_times": {"this_property": ["r²SCAN single point with independent-particle optics (10 atoms, 256 k-points, 128-point k-mesh for the optics, 152 bands, k·p interpolation between the k-points): 2.7 min on 4 vCPUs (AMD EPYC)."]}}